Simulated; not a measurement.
{"material": "amorphous SiO₂/largely crystalline HfO₂ with an oxide layer of 50% La and 50% Lu", "family": "dipole layers between amorphous silica and largely crystalline hafnia", "design": {"dopant": "La", "codopant": "Lu", "share": 50}, "added_cations_1e14_per_cm2": {"La": 3.63, "Lu": 3.63}, "method": "Learned potentials made this structure. NEP89 quenched the two films, and PET-MAD relaxed them, and then, with every mass set to 25 u, melted the middle of the stack at 5000 K, held it at 3200 K for 4.5 ps, cooled it to 1400 K in 9 ps and then to 100 K, and relaxed it. r²SCAN at 500 eV (PAW, Γ point, dipole correction) then relaxed it for up to 12 steps, towards 0.12 eV/Å. Atoms tagged 0 stayed where the potentials put them, and those tagged 2 moved as one body. The undoped stacks' and crystalline oxides' values were calculated beforehand in the DFT code, with the same PAW files. A threshold shift is the vacuum step of a blank, which is the same stack with a layer of HfO₂, less this stack's.", "check_against_measurements": "This method missed its check: for six elements, differences between mean shifts were 0.32 V off, where 0.25 was allowed and predicting no change gives 0.44. That supports a large change's direction, and not its size. The other quantities are unchecked. No measured shift was compared for Lu.", "limits": "There is no silicon channel, gate metal or fixed charge, and the layer was put at the interface by hand. The potentials have no explicit long-range electrostatics. PET-MAD's energies favour large dipoles more than r²SCAN's do, so it probably exaggerates differences between layers. The slab's free faces can set its gap. The melt's height is fixed by an assumed volume for each oxide, which the added thickness mostly repeats.", "note": "This is one small glass. Its step scatters from glass to glass by 0.6 to 1.2 V, depending on the layer, so only the mean of many is a prediction. A state's shares are as the DFT code divides it among the atoms, and another division would give other shares.", "zero_of_the_shifts": "The blank only adds HfO₂ to HfO₂, which should shift nothing, yet its vacuum step lies 0.26 ± 0.05 V from that of the stack with no layer, for an unknown cause. So the zero of these shifts is unsure by about that much, and those from the blank were mostly more negative than the measured ones.", "threshold_shift_of_all_cells_V": {"mean": -0.413, "standard_error": 0.068, "cells": 128, "mean_from_the_stack_with_no_layer": -0.148}, "r2SCAN": {"vacuum_step_hafnia_less_silica_eV": -1.544, "slab_gap_eV": 4.281, "highest_filled_state_shares": {"O": 0.9, "Si": 0.01, "Hf": 0.01, "Lu": 0.06, "La": 0.02}, "lowest_empty_state_shares": {"O": 0.39, "Si": 0.0, "Hf": 0.6, "Lu": 0.0, "La": 0.0}, "threshold_shift_V": 0.193, "largest_force_left_eV_per_angstrom": 0.108, "dopants": {"La": {"effective_coordination_number": 6.1, "oxygen_bond_angstrom": 2.481, "share_of_its_oxygens_on_Si": 0.42, "share_of_its_oxygens_on_Hf": 0.62}, "Lu": {"effective_coordination_number": 4.2, "oxygen_bond_angstrom": 2.131, "share_of_its_oxygens_on_Si": 0.75, "share_of_its_oxygens_on_Hf": 0.19}}, "Si_O_Si_bridges": 41, "oxygens_on_one_Si": 15, "O_O_bonds": 0}, "structure_from_the_learned_potentials": {"cell_angstrom": [10.5, 10.5, 29.0], "elements": "O O O O Si O O Si O Si O Si O O O O O Si Si O O Si Si Si O Si O O O Si O O O Si Si O O O Si O Si O O Si O Si O O Si O O O O O Si O O O O O O Si O Si Si O O O Si O O Si O O Hf O O O O O Hf O Hf Hf O O O Hf Hf O Hf Hf O O Hf Hf O O O O O O O O O Hf O O Hf Hf O O O O O O O Hf O O O Hf Hf Hf O Hf Hf O O O Hf O O O Hf O O O Hf O Hf O Hf O Lu O O O La O O Lu La O O Lu La Lu O La O O O O", "tags": "11101010110011101010101001111111010100000111000000000001100111001111000111221212221211212222211111112212122121221211212111211122221221122111212211111111111111111111", "positions_angstrom": [[0.323, 5.808, 11.595], [7.664, 8.153, 9.949], [1.1, 8.882, 15.436], [5.884, 2.443, 5.75], [2.462, 9.17, 16.291], [0.564, 1.267, 5.665], [10.421, 3.967, 9.905], [8.22, 1.629, 8.55], [8.907, 5.996, 9.553], [3.628, 3.668, 10.629], [4.979, 0.571, 7.516], [3.121, 4.092, 7.933], [9.011, 2.981, 17.809], [0.205, 8.744, 10.237], [2.674, 4.332, 11.758], [8.508, 2.124, 5.511], [9.149, 3.784, 14.379], [9.2, 8.319, 6.128], [1.308, 7.994, 9.25], [8.0, 7.351, 5.522], [5.573, 0.889, 10.125], [5.835, 0.018, 8.769], [7.541, 10.483, 12.867], [1.862, 1.843, 9.028], [3.276, 1.653, 5.882], [4.3, 7.79, 9.354], [8.563, 2.109, 10.065], [3.477, 4.722, 9.398], [2.316, 6.628, 13.197], [1.646, 5.38, 12.434], [10.203, 8.171, 12.894], [0.983, 6.38, 9.224], [7.012, 6.582, 7.799], [10.369, 5.571, 10.046], [3.934, 6.487, 6.42], [2.796, 8.252, 9.865], [9.583, 1.3, 7.747], [5.411, 6.386, 5.726], [4.66, 1.943, 6.7], [0.157, 7.94, 5.478], [6.974, 6.236, 6.197], [9.945, 2.749, 12.219], [0.62, 1.532, 10.025], [10.036, 2.563, 10.596], [1.915, 0.639, 7.936], [9.534, 1.0, 6.144], [1.792, 3.168, 8.065], [2.84, 7.321, 5.561], [8.152, 7.243, 8.759], [7.395, 0.229, 8.362], [2.162, 9.77, 5.675], [4.149, 7.168, 7.862], [7.429, 4.682, 5.879], [3.195, 5.057, 6.645], [1.643, 8.293, 6.058], [3.046, 2.22, 10.095], [4.966, 6.937, 10.528], [9.048, 9.944, 5.876], [7.467, 2.858, 7.792], [8.901, 10.246, 11.938], [5.104, 3.248, 11.25], [5.365, 1.602, 11.557], [4.41, 3.12, 7.789], [1.981, 0.748, 6.29], [10.495, 3.175, 13.766], [1.108, 10.196, 12.256], [5.262, 9.075, 9.078], [0.833, 2.073, 14.59], [7.337, 3.072, 6.184], [9.196, 7.953, 7.73], [1.437, 8.235, 7.655], [10.302, 9.372, 11.763], [9.29, 8.327, 17.872], [0.407, 8.263, 19.903], [2.17, 0.156, 23.094], [0.418, 6.554, 23.518], [3.946, 2.896, 19.79], [2.174, 9.403, 21.51], [7.407, 0.395, 19.8], [5.671, 9.41, 21.506], [9.169, 0.157, 23.092], [5.67, 6.883, 21.707], [9.203, 9.683, 19.357], [5.67, 0.16, 23.09], [1.806, 8.402, 17.803], [0.119, 6.241, 16.179], [5.67, 1.633, 21.7], [7.415, 1.704, 18.289], [7.421, 7.997, 21.99], [7.421, 4.114, 23.463], [5.67, 5.409, 23.095], [0.422, 2.742, 21.992], [3.922, 4.114, 23.466], [2.217, 5.876, 17.881], [7.518, 7.273, 17.847], [3.936, 1.607, 17.971], [3.264, 9.927, 14.836], [5.694, 8.386, 17.776], [6.538, 9.2, 12.697], [5.682, 3.033, 17.792], [0.42, 4.112, 23.463], [9.171, 6.878, 21.697], [2.354, 2.943, 17.723], [7.423, 6.557, 23.517], [7.423, 8.314, 19.758], [7.421, 2.746, 21.989], [2.17, 6.875, 21.704], [2.547, 0.111, 17.256], [3.919, 7.995, 21.994], [9.342, 4.185, 19.398], [7.421, 9.364, 23.465], [0.419, 9.362, 23.46], [6.096, 5.959, 18.569], [2.17, 1.625, 21.702], [8.794, 0.403, 17.66], [3.87, 0.236, 19.486], [3.918, 6.555, 23.522], [5.524, 4.272, 19.454], [9.172, 1.628, 21.702], [0.466, 2.985, 19.82], [3.875, 5.425, 19.626], [2.165, 4.289, 19.316], [3.92, 2.746, 21.992], [4.168, 6.846, 18.09], [7.592, 0.173, 14.468], [2.096, 9.592, 19.387], [2.17, 5.406, 23.095], [5.67, 4.161, 21.508], [3.92, 1.305, 23.518], [3.922, 9.364, 23.467], [5.018, 3.672, 15.79], [7.419, 1.307, 23.515], [9.168, 9.406, 21.507], [5.816, 0.456, 17.751], [5.672, 9.633, 19.404], [9.171, 4.155, 21.506], [0.42, 1.304, 23.521], [0.464, 5.453, 19.546], [0.31, 6.895, 18.098], [3.947, 8.206, 19.762], [9.17, 5.408, 23.089], [0.475, 0.256, 19.191], [0.421, 7.992, 21.989], [2.173, 4.154, 21.511], [6.676, 7.416, 11.566], [4.467, 5.408, 16.601], [7.406, 7.564, 15.845], [7.398, 3.222, 19.835], [9.084, 6.701, 14.45], [4.244, 1.146, 12.588], [6.867, 1.479, 12.301], [7.572, 3.747, 12.964], [2.323, 5.628, 15.524], [8.822, 5.808, 18.316], [7.66, 5.836, 12.667], [3.035, 1.583, 14.239], [0.28, 1.574, 17.197], [1.875, 8.749, 13.51], [4.403, 1.687, 15.923], [5.856, 9.552, 15.529], [3.611, 7.935, 16.269], [6.439, 3.866, 14.587], [3.417, 3.719, 14.639], [0.96, 4.511, 13.651]]}, "structure_after_r2SCAN": {"cell_angstrom": [10.5, 10.5, 29.0], "elements": "O O O O Si O O Si O Si O Si O O O O O Si Si O O Si Si Si O Si O O O Si O O O Si Si O O O Si O Si O O Si O Si O O Si O O O O O Si O O O O O O Si O Si Si O O O Si O O Si O O Hf O O O O O Hf O Hf Hf O O O Hf Hf O Hf Hf O O Hf Hf O O O O O O O O O Hf O O Hf Hf O O O O O O O Hf O O O Hf Hf Hf O Hf Hf O O O Hf O O O Hf O O O Hf O Hf O Hf O Lu O O O La O O Lu La O O Lu La Lu O La O O O O", "tags": "11101010110011101010101001111111010100000111000000000001100111001111000111221212221211212222211111112212122121221211212111211122221221122111212211111111111111111111", "positions_angstrom": [[0.286, 5.663, 11.561], [7.658, 8.17, 9.933], [1.284, 8.268, 15.104], [5.884, 2.443, 5.75], [2.536, 8.805, 16.04], [0.564, 1.267, 5.665], [10.366, 3.938, 9.796], [8.22, 1.629, 8.55], [8.887, 5.992, 9.542], [3.648, 3.566, 10.585], [4.979, 0.571, 7.516], [3.121, 4.092, 7.933], [9.072, 2.679, 17.553], [0.225, 8.826, 10.174], [2.558, 4.057, 11.673], [8.508, 2.124, 5.511], [9.08, 3.769, 14.272], [9.2, 8.319, 6.128], [1.303, 8.005, 9.241], [8.0, 7.351, 5.522], [5.602, 0.894, 10.102], [5.835, 0.018, 8.769], [7.56, 10.44, 12.866], [1.862, 1.843, 9.028], [3.276, 1.653, 5.882], [4.296, 7.79, 9.353], [8.548, 2.096, 10.07], [3.491, 4.69, 9.413], [2.433, 6.409, 12.969], [1.626, 5.185, 12.335], [10.294, 8.096, 12.711], [0.968, 6.391, 9.232], [7.012, 6.582, 7.799], [10.348, 5.536, 9.998], [3.934, 6.487, 6.42], [2.788, 8.233, 9.885], [9.583, 1.3, 7.747], [5.411, 6.386, 5.726], [4.66, 1.943, 6.7], [0.157, 7.94, 5.478], [6.974, 6.236, 6.197], [9.946, 2.721, 12.168], [0.639, 1.532, 10.036], [10.033, 2.557, 10.553], [1.915, 0.639, 7.936], [9.534, 1.0, 6.144], [1.792, 3.168, 8.065], [2.84, 7.321, 5.561], [8.152, 7.243, 8.759], [7.395, 0.229, 8.362], [2.162, 9.77, 5.675], [4.149, 7.168, 7.862], [7.429, 4.682, 5.879], [3.195, 5.057, 6.645], [1.643, 8.293, 6.058], [3.116, 2.126, 10.014], [4.952, 6.926, 10.526], [9.048, 9.944, 5.876], [7.467, 2.858, 7.792], [8.914, 10.22, 11.937], [5.114, 3.188, 11.243], [5.376, 1.542, 11.548], [4.41, 3.12, 7.789], [1.981, 0.748, 6.29], [10.434, 3.106, 13.741], [1.132, 10.211, 12.262], [5.243, 9.079, 9.082], [0.728, 1.962, 14.543], [7.337, 3.072, 6.184], [9.196, 7.953, 7.73], [1.437, 8.235, 7.655], [10.331, 9.397, 11.724], [9.399, 7.991, 17.648], [0.529, 7.88, 19.672], [2.28, -0.233, 22.847], [0.528, 6.166, 23.271], [4.074, 2.517, 19.552], [2.284, 9.014, 21.263], [7.498, 0.043, 19.555], [5.781, 9.021, 21.259], [9.279, -0.232, 22.845], [5.781, 6.494, 21.46], [9.311, 9.337, 19.126], [5.78, -0.229, 22.844], [1.832, 8.087, 17.522], [0.213, 5.843, 16.054], [5.78, 1.244, 21.454], [7.52, 1.352, 18.029], [7.532, 7.608, 21.743], [7.531, 3.725, 23.216], [5.78, 5.02, 22.848], [0.532, 2.353, 21.745], [4.032, 3.724, 23.22], [2.341, 5.591, 17.729], [7.63, 6.933, 17.633], [4.028, 1.254, 17.72], [3.286, 9.622, 14.612], [5.822, 8.041, 17.58], [6.547, 9.151, 12.71], [5.774, 2.688, 17.521], [0.53, 3.723, 23.216], [9.281, 6.489, 21.45], [2.485, 2.627, 17.501], [7.534, 6.168, 23.27], [7.536, 7.955, 19.533], [7.531, 2.358, 21.742], [2.28, 6.486, 21.457], [2.588, -0.226, 16.987], [4.029, 7.606, 21.747], [9.434, 3.829, 19.167], [7.531, 8.975, 23.218], [0.529, 8.973, 23.214], [6.223, 5.59, 18.348], [2.281, 1.236, 21.456], [8.937, 0.075, 17.472], [3.961, -0.142, 19.215], [4.028, 6.166, 23.275], [5.646, 3.889, 19.205], [9.282, 1.239, 21.456], [0.56, 2.6, 19.525], [4.015, 5.049, 19.416], [2.29, 3.955, 19.092], [4.03, 2.357, 21.745], [4.324, 6.487, 17.905], [7.643, 0.089, 14.462], [2.198, 9.214, 19.138], [2.28, 5.017, 22.849], [5.78, 3.772, 21.261], [4.03, 0.916, 23.271], [4.032, 8.975, 23.22], [5.023, 3.35, 15.547], [7.529, 0.918, 23.269], [9.278, 9.017, 21.26], [5.908, 0.118, 17.515], [5.781, 9.292, 19.176], [9.281, 3.766, 21.259], [0.53, 0.914, 23.274], [0.576, 5.062, 19.352], [0.399, 6.53, 17.933], [4.039, 7.837, 19.537], [9.28, 5.019, 22.842], [0.59, -0.115, 19.029], [0.531, 7.603, 21.742], [2.283, 3.765, 21.264], [6.693, 7.373, 11.544], [4.555, 5.083, 16.397], [7.532, 7.295, 15.646], [7.502, 2.833, 19.596], [9.293, 6.562, 14.298], [4.218, 1.012, 12.488], [6.865, 1.391, 12.283], [7.602, 3.714, 12.743], [2.432, 5.491, 15.344], [8.929, 5.491, 18.174], [7.714, 5.803, 12.568], [2.934, 1.324, 14.094], [0.401, 1.319, 17.096], [2.029, 8.538, 13.166], [4.442, 1.345, 15.68], [5.897, 9.271, 15.344], [3.77, 7.664, 16.107], [6.299, 3.646, 14.217], [3.352, 3.428, 14.516], [0.94, 4.414, 13.61]]}, "run_times": ["melt and quench of 2 cells with the learned potential PET-MAD, 64 runs (164 atoms): 2,017 to 5,329 s each on 4 vCPUs (AMD EPYC, Intel Xeon).", "r²SCAN relaxation, 128 runs (164 atoms): 129 to 757 s each on 16 vCPUs (AMD EPYC, Intel Xeon).", "HSE06 single point, 4 runs (164 atoms): 446 to 732 s each on 16 vCPUs (AMD EPYC, Intel Xeon)."]}